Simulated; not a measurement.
{"material": "amorphous B₅₁Si₄₉ oxide", "nominal_atomic_percent": {"B": 18.58, "O": 63.57, "Si": 17.85}, "how_its_cells_were_made": "The learned potential PET-MAD-S 1.6 cooled 6 melts of about 97 atoms (starting temperature 4300 to 4500 K) at 120 K/ps, with its pressure corrected to DFT's, to 45% of their starting temperature, and then to 300 K in a few ps. VASP, in r²SCAN+rVV10 without spin, then relaxed each glass's atoms and volume at 0 K. Springs kept the hot anions from pairing. So fast a quench leaves more disorder than a real glass has, and the composition may really crystallise or unmix.", "cell": "Number 6 of 6. One cell's values scatter about the glass's.", "atoms_in_the_cell": {"B": 18, "O": 61, "Si": 17}, "structure": {"method": "A learned potential's quench, last relaxed in r²SCAN+rVV10 by our DFT code.", "cubic_cell_side_angstrom": 10.955, "positions_angstrom": {"B": [[10.57, 9.22, 1.68], [7.98, 8.17, 7.63], [3.4, 6.04, 5.36], [10.45, 5.75, 5.91], [0.46, 4.47, 1.76], [5.64, 0.53, 1.38], [5.33, 1.99, 7.09], [8.64, 0.65, 8.64], [1.72, 9.0, 2.99], [4.17, 0.37, 8.44], [2.93, 7.83, 9.74], [2.14, 10.08, 5.19], [8.64, 6.37, 9.36], [9.67, 1.65, 3.41], [4.51, 2.54, 2.44], [5.76, 4.21, 7.99], [9.35, 10.21, 3.73], [9.82, 4.74, 8.09]], "O": [[0.23, 1.88, 6.1], [7.83, 1.51, 9.36], [2.77, 9.6, 6.29], [1.73, 2.33, 10.61], [4.6, 5.37, 5.4], [2.97, 0.75, 8.93], [0.49, 0.24, 9.7], [10.42, 9.31, 0.32], [5.02, 3.05, 7.92], [3.27, 8.52, 10.87], [6.96, 4.32, 7.33], [7.03, 7.51, 1.44], [5.79, 5.98, 3.14], [8.67, 7.51, 8.61], [2.43, 8.43, 8.59], [9.42, 0.86, 0.4], [2.09, 0.48, 4.94], [0.39, 4.76, 3.09], [10.28, 4.14, 1.09], [8.04, 7.25, 3.79], [6.84, 4.24, 4.69], [1.67, 4.51, 1.13], [5.25, 6.04, 0.23], [0.71, 8.57, 2.16], [2.39, 10.91, 0.5], [7.15, 9.25, 7.9], [2.56, 5.72, 4.32], [3.7, 4.04, 10.47], [0.1, 1.66, 3.47], [9.33, 9.33, 4.76], [9.06, 10.43, 9.22], [7.68, 6.19, 10.29], [9.02, 0.57, 3.93], [9.14, 1.01, 7.44], [8.8, 3.02, 5.83], [3.14, 6.48, 9.66], [4.86, 10.38, 1.17], [5.29, 5.25, 8.72], [8.05, 7.76, 6.34], [4.78, 8.34, 7.57], [9.54, 5.33, 9.28], [1.97, 3.1, 4.51], [8.1, 5.14, 2.19], [0.5, 4.87, 5.68], [9.65, 9.83, 2.45], [3.0, 6.94, 6.31], [2.96, 9.24, 2.46], [4.96, 10.43, 9.13], [6.78, 0.62, 0.64], [7.92, 3.06, 0.57], [10.16, 3.42, 8.04], [5.38, 1.51, 2.32], [3.41, 2.55, 1.63], [8.97, 2.7, 2.91], [4.68, 3.56, 3.35], [9.66, 5.54, 6.98], [10.24, 6.85, 5.12], [4.65, 0.83, 7.25], [6.0, 8.25, 10.0], [6.29, 2.09, 6.13], [1.52, 9.22, 4.31]], "Si": [[7.25, 3.4, 5.99], [9.85, 2.34, 6.86], [1.11, 1.75, 4.76], [8.92, 7.79, 5.01], [6.49, 7.05, 10.94], [3.22, 8.29, 7.16], [2.62, 3.37, 0.49], [5.74, 9.1, 8.65], [5.42, 4.76, 4.12], [1.38, 4.62, 4.35], [8.82, 3.79, 1.71], [7.26, 6.45, 2.65], [1.92, 0.8, 10.16], [4.32, 5.44, 10.01], [7.97, 1.53, 0.04], [10.11, 10.65, 10.43], [3.39, 9.74, 0.97]]}}, "density": {"method": "The volume that VASP's r²SCAN+rVV10 gave after the learned potential's quench.", "known_error": "It was 4% from the measured density (root mean square) in 45 oxide glasses and dense films.", "g_per_cm3": 2.08}, "thermal_conductivity": {"method": "Calculated by the harmonic theory of Allen and Feldman, in r²SCAN+rVV10 without spin, by our plane-wave PAW DFT code. That relaxed the cell's atoms again at its volume, to 0.003 eV/Å, and found its force constants by perturbation theory, at 500 eV and Γ. They were interpolated to 4×4×4 wavevectors, with the long-ranged forces of the Born charges. A mode's diffusivity sums its couplings to the others by the heat flux, and we gave that sum's delta function a Gaussian's standard deviation of 1.8 meV, which is four spacings of the lower half of the modes. The modes have Bose–Einstein statistics, and the structure is frozen at every temperature. Anharmonicity, the long free paths of sound waves, any electrons' heat and a film's interfaces are left out.", "known_error": "It usually reads low, and it failed its check on films. For about 55 bulk oxide glasses at room temperature, it gave a median 0.8 of the measured value, and 0.65 to 1.1 for eight in ten. About a quarter of those were measured as diffusivities, which we multiplied by our own heat capacities. For 19 oxide and nitride films the median was 0.8 too, but that range was 0.5 to 1.6, and it predicted the changes between one laboratory's films no better than assuming none. In–Zn and In–Ga–Zn oxides read 0.45 to 0.75, and no oxide of Hf or Zr could be checked. Other temperatures are nearly unchecked, and the cold values can be much lower still, as Si₃N₄'s was at 100 K.", "at_300_k_w_per_m_k": 0.679, "along_x_y_and_z_at_300_k_w_per_m_k": [0.632, 0.729, 0.676], "by_temperature_w_per_m_k": {"100 K": 0.337, "150 K": 0.46, "200 K": 0.552, "250 K": 0.622, "300 K": 0.679, "400 K": 0.765, "500 K": 0.825, "600 K": 0.868}}, "dielectric_response": {"method": "Perturbation theory in r²SCAN+rVV10 by our DFT code, on a shifted 2×2×2 mesh, with the ions' part from the harmonic modes at Γ. One soft mode can dominate that part in a cell.", "known_error": "These weren't themselves checked against measurements. In 356 oxide cells both constants were a median 2% above those of a method in VASP, whose static constant erred by about 25% against measured oxides. That one was 1.6 to 1.8 times too high for five of nine films with much La or Zr, and only 0.4 to 0.6 of the four highest measured constants, those of Nb₂O₅, SrTa₂O₆, LaLuO₃ and a bismuth borate.", "electronic_dielectric_constant": 2.15, "static_dielectric_constant": 3.59, "mean_born_charges_e": {"B": 2.24, "O": -1.56, "Si": 3.25}}, "run_times": ["r²SCAN+rVV10 relaxation, perturbation theory with a field and Allen–Feldman sums in our DFT code (96 atoms): 367 s on 16 vCPUs (AMD EPYC)."]}